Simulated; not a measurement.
{"formula": "CuAg8", "space_group": "Immm", "property": "optical response and colour of a metal", "method": {"name": "r²SCAN", "program": "dft", "known_error": "In our tests on 21 metals, its reflectance near 633 nm missed the measured one by 4 percentage points in the median, but by 19 to 28 in copper, TiN and AuAl₂, and in an earlier test by 38 in VN."}, "notes": ["The spectrum is that of independent particles, without local fields or spin–orbit coupling. The free electrons' damping isn't calculated, but taken as 0.1 eV. The transitions between bands are smeared by 0.1 eV, and their lifetimes, which would smooth peaks and dips, are left out.", "A reflectance is a flat surface's at normal incidence, and the colour is that of its mirror reflection in daylight. They and ε are means over polarisations. The film is free-standing and has that mean ε, and the sunlight is AM1.5G. The sphere is far smaller than the wavelength, and a value for a range is a mean over photon energy.", "r²SCAN puts the filled d bands of Ag too high, so any transitions from them begin too low, in a true metal by some tenths of an eV.", "The lowest plasmon is taken as the first energy at which ε₁ rises through zero with an ε₂ under 2, or under 5 if that zero is sharp. The strongest peak of energy loss can lie far higher."], "caution": "The crystal's structure or ground state is in some doubt; see the notes after the results.", "structure": {"cell": {"a": 2.887, "b": 3.999, "c": 26}, "sites": [["Cu", "2a", 0, 0, 0], ["Ag", "4i", 0, 0, 0.1074], ["Ag", "4i", 0, 0, 0.2215], ["Ag", "4i", 0, 0, 0.3352], ["Ag", "4i", 0, 0, 0.448]], "relaxed_in": "r²SCAN", "starting_structure": "a calculated one from the Open Quantum Materials Database"}, "values": {"unscreened_plasma_energy_of_free_electrons_eV": 8.98, "least_unscreened_plasma_energy_over_polarisations_eV": 8.9, "polarisation_of_plasmon_and_onset": "none, as they are those of the mean ε", "lowest_plasmon_eV": 7.2, "interband_onset_eV": null, "reflectance_percent": {"450 nm": 76, "550 nm": 92, "633 nm": 96, "650 nm": 96}, "permittivity_at_633_nm": {"ε1": -16, "ε2": 1.5}, "interband_ε2": {"0.5 eV": 5.2, "0.75 eV": 1.4, "1 eV": 0.57, "1.25 eV": 0.3, "1.5 eV": 0.17, "2 eV": 0.46, "3 eV": 1.6, "5 eV": 4.0}, "plasmonic_quality_−ε1/ε2_at_633_nm": 11, "colour_CIELAB": {"L*": 96, "a*": -1, "b*": 11, "C*": 11}, "sunlight_absorbed_by_an_opaque_piece_percent": 10, "daylight_through_a_10_nm_film_percent": 59, "width_of_hyperbolic_range_eV": 0.0, "absorption_of_a_small_sphere_in_water_um2_per_um3": {"400 to 700 nm": 50, "700 to 1350 nm": 0.4}, "mean_interband_ε2_from_800_to_2500_nm": 1.0}, "ground_state": {"method": "r²SCAN", "program": "dft", "energy_above_hull_meV_per_atom": 42, "magnetic_order": "none"}, "notes_on_the_results": {"notes": ["The free electrons' plasma energy is 8.98 eV (8.9 along a, 9.1 along b and 8.9 along c). The mean ε₁ first rises through zero at 3.40 eV, but with an ε₂ of 2.9 that is too damped to count as a plasmon. With such a loss a zero counts only if its width is under a fifth of its energy, and this one's width is 1.07 eV. The lowest zero that is sharp, or has little loss, is the plasmon at 7.20 eV. By axis, the lowest plasmons are: none under 8 eV (a zero at 3.34 eV is too damped) along a, 7.22 eV (a zero at 3.37 eV is too damped) along b and 3.45 eV along c.", "Up to 8 eV, the mean ε₂ of the transitions between bands has a local peak of 5.5 at 4.0 eV. It is already over 1 at 0.3 eV, the lowest energy that is looked at, so no onset is given. But it falls under 1 higher up. Counting only energies below 5 eV, it stays there longest from 0.83 eV, and that stretch ends at 2.29 eV. A clear window, in which it stays under 1 just above the plasmon, is looked for only where the plasmon lies under 5 eV.", "Between 0.5 and 5 eV, a small sphere of it in water absorbs with its most prominent peak at 3.00 eV, where its cross-section for each volume is 164 μm² per μm³ and ε is −3.3 + 1.8i for the polarisation that absorbs most. The sphere's plasmon needs ε₁ near −3.5 and a small ε₂.", "From 3.61 eV to 3.92 eV, ε₁ is negative for one polarisation and positive for another, and that is the widest of several such stretches. But to count as hyperbolic it has to be larger in size than ε₂ in both, and no such range is 0.05 eV wide. Within that stretch it comes nearest at 3.88 eV, where ε is −0.32 + 5.1i along a, −0.06 + 5.6i along b and 0.39 + 5.9i along c.", "The remaining notes are on the crystal's structure and ground state.", "Another structure of this formula, one from OQMD in space group I4/mmm, lies 11 meV per atom below the crystal."]}, "run_times": {"this_property": ["r²SCAN single point with independent-particle optics (9 atoms, 480 k-points, 240-point k-mesh for the optics, 136 bands, k·p interpolation between the k-points): 5.0 min on 4 vCPUs (Intel Xeon)."]}}